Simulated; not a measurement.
{"material": "amorphous SiO₂/largely crystalline HfO₂ with an oxide layer of 75% Tb and 25% Ti", "family": "dipole layers between amorphous silica and largely crystalline hafnia", "design": {"dopant": "Ti", "codopant": "Tb", "share": 75}, "added_cations_1e14_per_cm2": {"Tb": 5.44, "Ti": 1.81}, "method": "Learned potentials made this structure. NEP89 quenched the two films, and PET-MAD relaxed them, and then, with every mass set to 25 u, melted the middle of the stack at 5000 K, held it at 3200 K for 4.5 ps, cooled it to 1400 K in 9 ps and then to 100 K, and relaxed it. r²SCAN in our DFT code at 500 eV (PAW, Γ point, dipole correction) then relaxed it for up to 12 steps, towards 0.12 eV/Å. Atoms tagged 0 stayed where the potentials put them, and those tagged 2 moved as one body. The undoped stacks' and crystalline oxides' values were calculated beforehand in our DFT code, with the same PAW files. A threshold shift is the vacuum step of a blank, which is the same stack with a layer of HfO₂, less this stack's. The learned potential is poor for open 4f shells, so it melted Y in place of Tb, and only the DFT relaxation tells the two apart. There Tb is trivalent, with its 4f electrons held in the core, so their levels are left out of the gap.", "check_against_measurements": "This method missed its check: for six elements, differences between mean shifts were 0.32 V off, where 0.25 was allowed and predicting no change gives 0.44. That supports a large change's direction, and not its size. The other quantities are unchecked. No measured shift was compared for Tb. Measured with Ti alone, in other stacks: about +0.25 V for 1 nm of its oxide (Maeng et al., Applied Physics Letters 96, 082905, 2010).", "limits": "There is no silicon channel, gate metal or fixed charge, and the layer was put at the interface by hand. The potentials have no explicit long-range electrostatics. PET-MAD's energies favour large dipoles more than r²SCAN's do, so it probably exaggerates differences between layers. The slab's free faces can set its gap. The melt's height is fixed by an assumed volume for each oxide, which the added thickness mostly repeats.", "note": "This is one small glass. Its step scatters from glass to glass by 0.6 to 1.2 V, depending on the layer, so only the mean of many is a prediction. A state's shares are as our DFT code divides it among the atoms, and another division would give other shares.", "caution": "Some of these results are doubtful; see the notes after them.", "zero_of_the_shifts": "The blank only adds HfO₂ to HfO₂, which should shift nothing, yet its vacuum step lies 0.26 ± 0.05 V from that of the stack with no layer, for an unknown cause. So the zero of these shifts is unsure by about that much, and those from the blank were mostly more negative than the measured ones. This layer's mean shift is negative from the blank and positive from the stack with no layer, so the calculation doesn't show which way it moves a threshold.", "threshold_shift_of_all_cells_V": {"mean": -0.257, "standard_error": 0.068, "cells": 128, "mean_from_the_stack_with_no_layer": 0.008}, "r2SCAN": {"vacuum_step_hafnia_less_silica_eV": -1.435, "slab_gap_eV": 3.87, "highest_filled_state_shares": {"Si": 0.01, "O": 0.95, "Hf": 0.02, "Tb": 0.02, "Ti": 0.01}, "lowest_empty_state_shares": {"Si": 0.0, "O": 0.2, "Hf": 0.03, "Tb": 0.01, "Ti": 0.75}, "threshold_shift_V": -0.478, "largest_force_left_eV_per_angstrom": 0.3, "dopants": {"Tb": {"effective_coordination_number": 5.46, "oxygen_bond_angstrom": 2.312, "share_of_its_oxygens_on_Si": 0.69, "share_of_its_oxygens_on_Hf": 0.31}, "Ti": {"effective_coordination_number": 3.79, "oxygen_bond_angstrom": 1.835, "share_of_its_oxygens_on_Si": 0.14, "share_of_its_oxygens_on_Hf": 0.29}}, "Si_O_Si_bridges": 38, "oxygens_on_one_Si": 20, "O_O_bonds": 0}, "structure_from_the_learned_potentials": {"cell_angstrom": [10.5, 10.5, 29.0], "elements": "Si Si O O O O Si Si O Si Si Si O O Si O O O O O Si Si Si O Si Si O O Si Si O Si O O O O O Si Si O O O O O O O O O O O Si O Si O O O Si O O O Si O O O O O O O O Si Si O O O O O O O O Hf Hf O Hf Hf O O Hf O O Hf Hf O O O Hf O O O O O O O Hf O O Hf Hf Hf Hf O O Hf Hf O O O Hf Hf O O O O O O Hf O O Hf Hf O O O O Hf O O Hf O O O Hf O Hf O O Tb O O O Tb Ti O O O O Tb O O Ti O Tb Tb Tb O O", "tags": "010100010111011111010101011000001110111100011011101101011010000110011010122222112222222112211212121211111112222112212221112122121212211111221111111111111111111111111", "positions_angstrom": [[0.085, 1.847, 6.228], [1.11, 8.212, 9.225], [5.733, 1.923, 8.89], [0.141, 2.06, 13.972], [9.48, 2.924, 5.597], [9.494, 8.159, 6.168], [8.336, 3.964, 6.224], [2.277, 1.282, 16.738], [6.788, 7.422, 5.938], [1.648, 1.511, 13.72], [6.888, 1.506, 9.94], [6.336, 9.891, 12.131], [6.843, 3.628, 5.649], [2.948, 8.458, 12.299], [4.228, 7.71, 11.407], [2.826, 2.555, 13.257], [3.951, 6.158, 11.724], [0.052, 8.814, 12.49], [8.656, 5.58, 6.119], [8.712, 7.271, 13.385], [0.212, 9.227, 6.519], [9.803, 4.554, 11.111], [4.4, 2.756, 8.495], [8.924, 4.011, 12.437], [8.275, 7.118, 6.6], [8.897, 7.034, 9.654], [1.473, 9.238, 10.408], [4.267, 8.167, 5.157], [3.259, 9.254, 5.907], [3.869, 7.798, 8.275], [1.657, 8.867, 5.796], [5.261, 3.991, 5.91], [7.044, 10.058, 17.992], [8.747, 5.584, 10.376], [2.111, 0.808, 15.2], [4.216, 2.88, 5.285], [5.569, 8.439, 12.013], [6.351, 10.301, 16.506], [0.35, 7.723, 16.293], [3.646, 3.334, 9.805], [1.594, 2.156, 5.679], [10.28, 0.24, 6.032], [2.362, 7.375, 8.703], [4.484, 7.977, 9.784], [2.645, 0.149, 17.865], [8.092, 7.309, 8.22], [8.338, 1.505, 9.201], [1.715, 0.261, 12.67], [7.033, 2.65, 11.087], [3.715, 9.208, 7.477], [7.406, 3.339, 12.48], [8.53, 8.145, 10.768], [5.203, 6.975, 5.836], [7.667, 5.184, 15.066], [8.313, 3.641, 7.804], [7.912, 9.69, 12.682], [8.951, 8.444, 12.328], [0.012, 2.103, 7.829], [0.004, 7.08, 9.482], [4.516, 6.73, 7.275], [3.172, 1.799, 5.956], [5.078, 5.465, 5.21], [3.427, 1.845, 7.567], [0.756, 4.887, 11.699], [9.989, 3.402, 9.99], [3.462, 0.288, 5.399], [4.916, 3.97, 7.522], [5.464, 0.285, 13.14], [6.504, 0.107, 10.663], [9.313, 2.744, 8.698], [1.543, 9.301, 12.017], [0.502, 9.185, 8.137], [0.365, 9.723, 19.492], [4.372, 4.296, 22.031], [1.896, 2.54, 23.788], [4.705, 6.046, 23.842], [9.955, 2.538, 23.843], [1.896, 6.043, 23.789], [4.824, 9.656, 16.45], [9.507, 6.003, 18.498], [3.262, 9.542, 22.315], [7.145, 9.544, 23.787], [5.85, 7.792, 23.417], [0.598, 4.288, 23.418], [4.372, 0.794, 22.031], [1.845, 7.793, 21.83], [0.598, 7.789, 23.417], [0.332, 7.708, 17.988], [7.357, 9.601, 15.471], [0.601, 0.789, 23.418], [8.513, 9.541, 22.315], [9.27, 2.967, 16.129], [8.276, 6.076, 20.181], [9.625, 0.79, 22.03], [4.354, 2.746, 18.638], [7.095, 7.789, 21.83], [2.953, 2.515, 20.084], [1.896, 9.541, 23.788], [2.973, 7.833, 18.322], [7.146, 6.044, 23.79], [6.397, 1.356, 16.068], [5.452, 7.748, 18.195], [6.898, 4.324, 19.717], [2.965, 6.032, 20.175], [5.749, 2.64, 20.109], [1.571, 7.884, 19.72], [1.52, 4.322, 19.713], [3.261, 6.045, 22.316], [5.848, 0.792, 23.418], [4.704, 9.542, 23.842], [7.143, 2.541, 23.787], [4.288, 9.442, 18.6], [9.234, 9.457, 18.197], [9.956, 6.039, 23.84], [1.845, 4.292, 21.832], [3.817, 6.092, 16.489], [8.512, 2.539, 22.316], [8.512, 6.04, 22.315], [4.702, 2.545, 23.843], [8.191, 7.608, 18.057], [2.928, 4.359, 18.183], [0.446, 6.128, 19.975], [9.622, 4.288, 22.031], [8.2, 2.316, 19.813], [3.262, 2.544, 22.315], [7.095, 0.791, 21.831], [0.382, 2.536, 19.926], [5.847, 4.293, 23.419], [9.57, 2.714, 18.15], [7.092, 4.293, 21.832], [8.254, 4.398, 18.234], [1.845, 0.794, 21.83], [9.623, 7.791, 22.028], [6.86, 7.806, 19.707], [9.94, 6.352, 16.086], [5.462, 4.357, 18.191], [6.724, 0.744, 19.773], [3.539, 2.367, 16.634], [4.374, 7.794, 22.029], [9.955, 9.539, 23.842], [1.54, 0.868, 19.648], [0.26, 4.434, 18.128], [4.266, 6.107, 18.569], [8.246, 9.538, 20.111], [1.086, 1.897, 17.638], [5.077, 1.933, 14.388], [6.248, 4.457, 12.716], [7.369, 2.339, 13.752], [5.733, 7.019, 14.648], [2.893, 4.267, 11.562], [6.055, 5.253, 14.375], [9.795, 8.967, 16.13], [5.028, 0.875, 18.567], [1.683, 4.457, 15.294], [5.627, 9.446, 20.16], [7.961, 7.478, 15.355], [5.759, 6.054, 20.016], [1.72, 7.881, 15.533], [3.169, 4.389, 16.14], [9.202, 0.79, 17.495], [3.851, 7.958, 15.355], [9.97, 4.359, 14.723], [8.709, 1.117, 15.135], [4.697, 4.105, 14.987], [2.883, 9.619, 20.195]]}, "structure_after_r2SCAN": {"cell_angstrom": [10.5, 10.5, 29.0], "elements": "Si Si O O O O Si Si O Si Si Si O O Si O O O O O Si Si Si O Si Si O O Si Si O Si O O O O O Si Si O O O O O O O O O O O Si O Si O O O Si O O O Si O O O O O O O O Si Si O O O O O O O O Hf Hf O Hf Hf O O Hf O O Hf Hf O O O Hf O O O O O O O Hf O O Hf Hf Hf Hf O O Hf Hf O O O Hf Hf O O O O O O Hf O O Hf Hf O O O O Hf O O Hf O O O Hf O Hf O O Tb O O O Tb Ti O O O O Tb O O Ti O Tb Tb Tb O O", "tags": "010100010111011111010101011000001110111100011011101101011010000110011010122222112222222112211212121211111112222112212221112122121212211111221111111111111111111111111", "positions_angstrom": [[0.085, 1.847, 6.228], [1.105, 8.188, 9.194], [5.733, 1.923, 8.89], [0.268, 2.039, 13.586], [9.48, 2.924, 5.597], [9.494, 8.159, 6.168], [8.336, 3.964, 6.224], [2.445, 1.751, 16.336], [6.788, 7.422, 5.938], [1.792, 1.642, 13.396], [6.875, 1.723, 10.004], [6.361, 9.958, 12.234], [6.843, 3.628, 5.649], [3.069, 8.565, 12.287], [4.3, 7.792, 11.331], [2.917, 2.746, 12.96], [4.012, 6.265, 11.674], [0.135, 9.068, 12.432], [8.656, 5.58, 6.119], [9.048, 7.244, 13.206], [0.212, 9.227, 6.519], [9.802, 4.648, 11.03], [4.4, 2.756, 8.495], [8.955, 4.086, 12.344], [8.275, 7.118, 6.6], [8.918, 7.072, 9.613], [1.559, 9.18, 10.358], [4.267, 8.167, 5.157], [3.259, 9.254, 5.907], [3.869, 7.798, 8.275], [1.657, 8.867, 5.796], [5.261, 3.991, 5.91], [7.222, 10.629, 17.649], [8.697, 5.656, 10.354], [2.396, 1.07, 14.864], [4.216, 2.88, 5.285], [5.641, 8.542, 11.857], [6.518, 10.938, 16.193], [0.565, 8.364, 15.85], [3.643, 3.371, 9.779], [1.594, 2.156, 5.679], [10.28, 0.24, 6.032], [2.362, 7.375, 8.703], [4.523, 8.039, 9.728], [2.805, 0.678, 17.497], [8.092, 7.309, 8.22], [8.351, 1.575, 9.33], [2.002, 0.389, 12.383], [6.932, 3.1, 10.864], [3.715, 9.208, 7.477], [7.337, 3.74, 12.284], [8.674, 8.279, 10.663], [5.203, 6.975, 5.836], [7.665, 5.745, 15.008], [8.313, 3.641, 7.804], [7.92, 9.564, 12.731], [9.099, 8.508, 12.219], [0.012, 2.103, 7.829], [0.024, 7.024, 9.416], [4.516, 6.73, 7.275], [3.172, 1.799, 5.956], [5.078, 5.465, 5.21], [3.427, 1.845, 7.567], [0.686, 5.092, 11.708], [10.054, 3.517, 9.909], [3.462, 0.288, 5.399], [4.916, 3.97, 7.522], [5.379, 0.123, 13.343], [6.555, 0.448, 10.953], [9.313, 2.744, 8.698], [1.656, 9.398, 11.935], [0.502, 9.185, 8.137], [0.543, 10.334, 19.051], [4.578, 4.869, 21.546], [2.101, 3.113, 23.304], [4.91, 6.618, 23.358], [10.16, 3.111, 23.358], [2.101, 6.616, 23.304], [4.997, 10.289, 16.08], [9.742, 6.599, 18.016], [3.467, 10.115, 21.831], [7.35, 10.117, 23.302], [6.055, 8.364, 22.932], [0.804, 4.86, 22.933], [4.578, 1.366, 21.547], [2.05, 8.366, 21.345], [0.803, 8.362, 22.932], [0.542, 8.361, 17.539], [7.566, 10.271, 15.194], [0.806, 1.361, 22.933], [8.718, 10.114, 21.83], [9.509, 3.618, 15.607], [8.482, 6.676, 19.694], [9.83, 1.363, 21.546], [4.563, 3.327, 18.12], [7.3, 8.362, 21.345], [3.156, 3.117, 19.579], [2.101, 10.114, 23.304], [3.173, 8.371, 17.87], [7.352, 6.617, 23.305], [6.478, 2.01, 15.876], [5.668, 8.326, 17.704], [7.101, 4.919, 19.214], [3.196, 6.558, 19.679], [5.932, 3.258, 19.614], [1.772, 8.48, 19.248], [1.751, 4.911, 19.215], [3.467, 6.618, 21.831], [6.053, 1.364, 22.933], [4.909, 10.114, 23.357], [7.348, 3.114, 23.302], [4.475, 9.985, 18.18], [9.427, 10.078, 17.751], [10.161, 6.612, 23.355], [2.05, 4.865, 21.348], [4.04, 6.664, 15.896], [8.717, 3.112, 21.832], [8.718, 6.612, 21.83], [4.907, 3.118, 23.359], [8.396, 8.209, 17.559], [3.139, 4.935, 17.645], [0.664, 6.718, 19.493], [9.828, 4.86, 21.547], [8.385, 2.904, 19.345], [3.467, 3.117, 21.83], [7.3, 1.364, 21.346], [0.578, 3.139, 19.427], [6.052, 4.866, 22.934], [9.77, 3.328, 17.632], [7.298, 4.866, 21.348], [8.488, 4.997, 17.766], [2.05, 1.367, 21.346], [9.828, 8.363, 21.543], [7.061, 8.393, 19.226], [10.14, 6.979, 15.731], [5.687, 4.932, 17.665], [6.884, 1.353, 19.341], [3.667, 2.85, 16.174], [4.579, 8.366, 21.544], [10.16, 10.112, 23.357], [1.716, 1.461, 19.209], [0.496, 5.034, 17.631], [4.478, 6.68, 18.032], [8.466, 10.087, 19.661], [1.233, 2.425, 17.134], [5.018, 2.228, 14.212], [6.521, 5.088, 12.539], [7.12, 2.621, 13.422], [5.964, 7.637, 14.33], [2.855, 4.434, 11.464], [6.128, 5.809, 14.197], [9.994, 9.582, 15.669], [5.157, 1.427, 18.206], [1.831, 5.092, 14.686], [5.818, 9.993, 19.736], [8.06, 8.084, 15.089], [5.953, 6.629, 19.506], [1.931, 8.479, 15.08], [3.295, 5.008, 15.607], [9.34, 1.404, 17.034], [4.076, 8.753, 14.654], [10.085, 5.225, 14.246], [8.883, 1.716, 14.743], [4.751, 4.496, 14.5], [3.065, 10.165, 19.751]]}, "notes_on_the_results": {"known_limit": "Where our DFT code holds a lanthanide's 4f shell in the core, it uses pslibrary's PAW files with an added f projector. That projector was set by agreement with VASP, so a repeat in VASP isn't wholly independent. "}, "run_times": ["melt and quench of 2 cells with the learned potential PET-MAD, 64 runs (165 atoms): 2,053 to 5,616 s each on 4 vCPUs (AMD EPYC, Intel Xeon).", "r²SCAN relaxation in our DFT code, 128 runs (165 atoms): 130 to 933 s each on 16 vCPUs (AMD EPYC, Intel Xeon).", "HSE06 single point in our DFT code, 4 runs (165 atoms): 661 to 766 s each on 16 vCPUs (AMD EPYC)."]}